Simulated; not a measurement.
{"formula": "NaLi2GdBi2", "space_group": "P-3m1", "property": "orbital make-up of the electronic states", "method": {"name": "r²SCAN, with Löwdin's projections of the states", "program": "our DFT code", "known_error": "In our tests on 61 crystals, our DFT code and VASP agreed within 0.05 eV on a centre and 1 point on a share nine times in ten, but another choice of orbitals often changes a share by 10 to 60% of itself, and typically moves a centre by 0.1 eV, or by 0.3 for an early metal's d and 0.7 for a metal's p."}, "notes": ["Our DFT code projects the states on free atoms' orbitals, made orthogonal by Löwdin's method, and our own script averages over energy, so counts and shares are approximate.", "A shell's centre is the mean energy of the middle 80% of its filled states, over all its element's atoms, and its marks are the means around their 10% and 90% points. Its count includes its share of the bonds, so a formally empty shell has one too.", "r²SCAN puts Gd's filled 4f states about 3 eV too high, and its empty ones too low.", "Energies are from the valence-band top, and states are counted down to −12 eV, or −17 for Gd 5d, Bi 6s and Bi 6p. A shell may have gaps between its marks, so its centre is a mean and needn't be a level. Weight in a distant band can pull a mark far out, and the centre too.", "The shares of the highest filled and the lowest empty state are means over any states that are degenerate with them. Those within 0.3 eV can differ, since a flatter band nearby can outweigh that state.", "The rest of the states lies in shells that aren't named, such as most elements' outer s, or in no orbital, as between the atoms. Most metals' empty p shells aren't projected on, so their neighbours' counts and shares take in part of that weight.", "The d shell of Gd is wide enough to take in part of the neighbours' states, so its weight in the filled states can be too high.", "These states are calculated without spin–orbit coupling, which would split Bi 6p and Gd 4f, and could mix or swap the make-up of the band edges.", "The remaining notes are on the crystal's structure and ground state.", "Without spin–orbit coupling, the gap in r²SCAN of a compound of Pb, Bi or Po can be far wider than the real one, as it is in PbTe and Bi₂Te₃.", "With spin–orbit coupling a gap in r²SCAN is usually too narrow, so it needn't be nearer the real one than the gap without.", "r²SCAN can choose the wrong magnetic order, or give one to a crystal that really has none."], "values": {"filled_shells": {"Gd 5d": {"electrons_per_atom": 1.9, "centre_eV": null, "lower_mark_eV": null, "upper_mark_eV": -1.3}, "Gd 4f": {"electrons_per_atom": 7.1, "centre_eV": -6.31, "lower_mark_eV": -6.3, "upper_mark_eV": -6.3}, "Bi 6s": {"electrons_per_atom": 1.7, "centre_eV": -10.83, "lower_mark_eV": -11.1, "upper_mark_eV": -10.0}, "Bi 6p": {"electrons_per_atom": 4.4, "centre_eV": -2.3, "lower_mark_eV": -3.6, "upper_mark_eV": -1.2}}, "shares_within_0.3_eV_of_the_valence_band_top_percent": {"Bi 6p": 78, "Gd 4f": 14, "Gd 5d": 5, "Bi 6s": 1, "the rest": 4}, "shares_within_0.3_eV_of_the_conduction_band_bottom_percent": {"Gd 5d": 61, "Gd 4f": 17, "Bi 6p": 7, "Bi 6s": 1, "the rest": 14}, "shares_of_the_highest_filled_state_percent": {"Bi 6p": 72, "Gd 4f": 24, "the rest": 3}, "shares_of_the_lowest_empty_state_percent": {"Gd 5d": 83, "Bi 6p": 4, "the rest": 13}}, "structure": {"cell": {"a": 4.735, "c": 7.57}, "sites": [["Na", "1a", 0, 0, 0], ["Li", "2d", "1/3", "2/3", 0.1647], ["Gd", "1b", 0, 0, 0.5], ["Bi", "2d", "1/3", "2/3", 0.74]], "relaxed_in": "r²SCAN", "starting_structure": "a calculated one, made by putting other elements into a structure from the Materials Project or the Crystallography Open Database and relaxing it with the learned potential PET-OMat"}, "ground_state": {"method": "r²SCAN", "program": "our DFT code", "energy_above_hull_meV_per_atom": 0, "magnetic_order": "antiferromagnetic"}, "notes_on_the_results": {"notes": ["Part of Gd 5d lies far down, among the s bands, which pull its lower mark down to −7.8 eV, and can pull its centre too, which comes out at −2.49 eV, so neither is given as a value."]}, "run_times": {"this_property": ["Our DFT code, r²SCAN single point with density of states (12 atoms, 96 k-points, 672-point k-mesh for the density of states, spin-polarised): 49 s on 16 vCPUs (Intel Xeon)."]}}